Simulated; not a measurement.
{"formula": "ZnIn2Sn", "space_group": "P4/mmm", "property": "band gap", "method": {"name": "HSE06, without phonons or spin–orbit coupling", "program": "dft", "known_error": "In our tests HSE06 closed several narrow gaps, of up to 0.3 eV, and an optical one of 0.75 eV. A zero can also be false where the real crystal has a lower symmetry."}, "notes": ["The remaining notes are on the crystal's structure and ground state.", "r²SCAN puts grey tin, the reference for Sn, about 0.1 eV per atom too far below white tin, the metal (against the real difference in Mehl et al., arXiv:2010.07168). So a metal's formation energy can be about 0.1 eV too high for each Sn atom, as our fit to measured intermetallics also finds, with a wide scatter. That changes its energy above the hull only where elemental Sn is a competing phase."], "values": {"band_gap_eV": 0.0, "band_gap_with_spin_orbit_eV": null}, "structure": {"cell": {"a": 3.288, "c": 8.725}, "sites": [["Zn", "1a", 0, 0, 0], ["In", "2h", 0.5, 0.5, 0.2171], ["Sn", "1b", 0, 0, 0.5]], "relaxed_in": "r²SCAN", "starting_structure": "a calculated one from the Alexandria database"}, "ground_state": {"method": "r²SCAN", "program": "dft", "energy_above_hull_meV_per_atom": 141, "band_gap_eV": 0.0, "band_gap_with_spin_orbit_eV": 0.0, "magnetic_order": "none"}, "notes_on_the_results": {"notes": ["HSE06 with spin–orbit coupling wasn't run, since so plain a metal would have no gap with it either."]}, "run_times": {"this_property": ["HSE06 single point with band energies (4 atoms, 144 k-points, bands at 3 k-points): 12 s on 16 vCPUs (AMD EPYC)."]}}